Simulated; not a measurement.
{"material": "Pt(111) on Zr-ended CaZrO₃(010) (orthorhombic perovskite structure)", "family": "metal films on oxides and halides", "design": {"metal": "Pt(111)", "substrate": "CaZrO3(010):Zr"}, "interface": "Pt(111) on Zr-ended CaZrO₃(010) (orthorhombic perovskite structure)", "metal_structure": "fcc", "model": "A clean film on a clean face, at 0 K. It is strained to a common cell with at least six of its atoms to a layer, and never to a smaller one or a multiple of that, even where the two lattices match, so it usually meets the face at many different sites. The work of adhesion is the work to part them, or twice the metal's surface energy if that is less. The contact angle follows from it by the Young–Dupré equation.", "method": "r²SCAN+rVV10 with PAW at 450 eV, in the DFT code. The learned potential PET-MAD searched for the face's reconstruction and the film's placing, and DFT relaxed the lowest that it found, with the ceramic's lower half held and the film's outer layers rigid. There is no dipole correction. Each material's crystal and surface energy, and an insulator's band edges, were calculated once beforehand, and aren't among this design's timed runs.", "check_against_measurements": {"summary": "The work of adhesion was compared with published wetting, mostly read at second hand (Harding 1970, Ogino 1973, Li 1992, Gladkikh 2015, and others). Nearly all is of liquid drops, whose works were divided by 0.78, the median ratio of the liquids' measured tensions to the calculated surface energies. On 46 pairs, changes were 0.73 J/m² off, against 0.84 for predicting none, but changes of substrate alone were no better than predicting none, and Fe, Co and Ni on silica came out about 1 J/m² too low. So the least change is supported only for a change of metal. A single contact angle, fitted to all pairs, does better, at 0.60. Pairs that reacted in the laboratory were left out, though some are allowed here, such as Ti on MgO. The angle was not scored, and the height and the barrier are unchecked. Three pairs that were found later, on Y₂O₃ and BaTiO₃, were missed by 0.4 to 0.6 J/m², and leave those figures nearly as they are. Only 16 of the listed crystals were compared, so the rest are unchecked, as are films of Sb, Bi and compounds.", "properties": {"work of adhesion": {"bar": "missed, with an error in a change of 0.73 J/m² where at most 0.45 was allowed, and 73% of signs right where 80% were needed", "least_change_taken_as_resolved": "0.8 J/m²"}}, "failed": {"a work of adhesion's change between two substrates": "an error in a change of 0.68 J/m², against a bar of 0.45 and 0.60 for predicting no change"}}, "warnings": ["This face's ending names its highest atoms, or an ionic crystal's highest cation, which needn't make up its whole outer plane."], "work_of_adhesion_J_per_m2": 1.61, "work_to_part_J_per_m2": 1.61, "work_to_part_before_sides_relax_J_per_m2": 2.13, "work_to_part_by_PET_MAD_J_per_m2": 1.13, "given_back_as_sides_relax_J_per_m2": {"film": 0.1, "ceramic": 0.42}, "contact_angle_degrees": 103, "metal_surface_energy_J_per_m2": 2.1, "ceramic_surface_energy_mean_of_both_faces_J_per_m2": 1.48, "first_layer_above_highest_ceramic_atom_angstrom": 2.12, "first_layer_to_nearest_ceramic_atom": {"Pt–Ca": {"least_angstrom": 4.42, "mean_angstrom": 4.78, "film_atoms": 14, "film_atoms_near_the_least": 6, "near_means_within_angstrom": 0.35}, "Pt–O": {"least_angstrom": 2.1, "mean_angstrom": 2.79, "film_atoms": 14, "film_atoms_near_the_least": 5, "near_means_within_angstrom": 0.35}, "Pt–Zr": {"least_angstrom": 2.77, "mean_angstrom": 3.05, "film_atoms": 14, "film_atoms_near_the_least": 9, "near_means_within_angstrom": 0.35}}, "in_the_top_angstrom_of_a_cell_of_the_bare_face": "4 O and 2 Zr", "area_angstrom2": 96.1, "film_principal_strains": [0.058, -0.028], "angle_as_laid_between_film_shortest_in_plane_bond_and_face_shortest_repeat_degrees": 0.0, "k_mesh": [5, 2, 1], "electron_barrier_with_HSE06_edges_eV": 3.04, "ceramic_HSE06_gap_on_its_mesh_eV": 5.66, "barrier_range_over_the_middle_atoms_eV": 0.15, "barrier_definition": "The bulk's HSE06 conduction edge, lined up on the electrostatic potential at the slab's middle atoms, less the slab's r²SCAN+rVV10 Fermi level. The range is the span of those atoms' line-ups. That span is between single sites of a thin, relaxed slab, and isn't the mean's error. In 173 test designs the innermost atoms alone moved the mean by at most about 0.25 eV.", "bulk_HSE06_and_r2SCAN_edges_seconds_on_16_CPUs": 69, "crystals": ["CaZrO₃ is indexed in Pnma, with a = 5.755 Å, b = 7.991 Å, c = 5.565 Å, as DFT relaxed it. It started from the Crystallography Open Database's entry 1532747, which PET-MAD relaxed first."], "structure_relaxed_by_PET_MAD": {"cell_angstrom": [[5.565, 0.0, 0.0], [0.0, 17.266, 0.0], [0.0, 0.0, 34.311]], "elements": ["Ca", "Ca", "Ca", "Ca", "Ca", "Ca", "O", "O", "O", "O", "O", "O", "O", "O", "O", "O", "O", "O", "Zr", "Zr", "Zr", "Zr", "Zr", "Zr", "O", "O", "O", "O", "O", "O", "Ca", "Ca", "Ca", "Ca", "Ca", "Ca", "O", "O", "O", "O", "O", "O", "O", "O", "O", "O", "O", "O", "Zr", "Zr", "Zr", "Zr", "Zr", "Zr", "O", "O", "O", "O", "O", "O", "Ca", "Ca", "Ca", "Ca", "Ca", "Ca", "O", "O", "O", "O", "O", "O", "O", "O", "O", "O", "O", "O", "Zr", "Zr", "Zr", "Zr", "Zr", "Zr", "O", "O", "O", "O", "O", "O", "Ca", "Ca", "Ca", "Ca", "Ca", "Ca", "O", "O", "O", "O", "O", "O", "O", "O", "O", "O", "O", "O", "Zr", "Zr", "Zr", "Zr", "Zr", "Zr", "O", "O", "O", "O", "O", "O", "Pt", "Pt", "Pt", "Pt", "Pt", "Pt", "Pt", "Pt", "Pt", "Pt", "Pt", "Pt", "Pt", "Pt", "Pt", "Pt", "Pt", "Pt", "Pt", "Pt", "Pt", "Pt", "Pt", "Pt", "Pt", "Pt", "Pt", "Pt", "Pt", "Pt", "Pt", "Pt", "Pt", "Pt", "Pt", "Pt", "Pt", "Pt", "Pt", "Pt", "Pt", "Pt", "Pt", "Pt", "Pt", "Pt", "Pt", "Pt", "Pt", "Pt", "Pt", "Pt", "Pt", "Pt", "Pt", "Pt"], "positions_angstrom": [[2.917, 0.357, 5.663], [2.917, 6.112, 5.663], [2.917, 11.867, 5.663], [5.43, 3.235, 5.663], [5.43, 8.99, 5.663], [5.43, 14.745, 5.663], [3.323, 2.582, 5.5], [3.323, 8.337, 5.5], [3.323, 14.093, 5.5], [5.023, 5.46, 5.5], [5.023, 11.215, 5.5], [5.023, 16.97, 5.5], [1.742, 4.65, 7.01], [1.742, 10.406, 7.01], [1.742, 16.161, 7.01], [1.04, 1.773, 7.01], [1.04, 7.528, 7.01], [1.04, 13.284, 7.01], [2.763, 2.894, 7.43], [2.763, 8.65, 7.43], [2.763, 14.405, 7.43], [0.019, 0.017, 7.43], [0.019, 5.772, 7.43], [0.019, 11.528, 7.43], [3.821, 1.076, 7.862], [3.821, 6.832, 7.862], [3.821, 12.587, 7.862], [4.525, 3.954, 7.862], [4.525, 9.709, 7.862], [4.525, 15.465, 7.862], [2.85, 5.451, 9.476], [2.85, 11.206, 9.476], [2.85, 16.962, 9.476], [5.496, 2.574, 9.476], [5.496, 8.329, 9.476], [5.496, 14.084, 9.476], [2.183, 3.121, 9.471], [2.183, 8.876, 9.471], [2.183, 14.632, 9.471], [0.599, 0.243, 9.471], [0.599, 5.999, 9.471], [0.599, 11.754, 9.471], [4.468, 4.028, 11.0], [4.468, 9.783, 11.0], [4.468, 15.539, 11.0], [3.879, 1.15, 11.0], [3.879, 6.906, 11.0], [3.879, 12.661, 11.0], [0.003, 17.264, 11.458], [0.003, 5.753, 11.458], [0.003, 11.509, 11.458], [2.779, 2.876, 11.458], [2.779, 8.631, 11.458], [2.779, 14.386, 11.458], [1.096, 1.729, 11.929], [1.096, 7.484, 11.929], [1.096, 13.24, 11.929], [1.687, 4.607, 11.929], [1.687, 10.362, 11.929], [1.687, 16.117, 11.929], [2.704, 0.294, 13.505], [2.705, 6.059, 13.494], [2.712, 11.798, 13.494], [0.066, 3.181, 13.48], [0.072, 8.932, 13.494], [0.076, 14.676, 13.506], [3.381, 2.633, 13.456], [3.379, 8.397, 13.462], [3.383, 14.132, 13.468], [4.957, 5.514, 13.454], [4.972, 11.269, 13.474], [4.964, 17.007, 13.462], [1.656, 4.58, 14.986], [1.674, 10.335, 15.003], [1.678, 16.091, 15.053], [1.098, 1.703, 14.97], [1.104, 7.463, 15.009], [1.111, 13.207, 15.03], [2.77, 2.878, 15.457], [2.788, 8.641, 15.477], [2.802, 14.373, 15.482], [5.544, 0.012, 15.471], [5.548, 5.759, 15.462], [5.565, 11.498, 15.498], [3.83, 1.116, 15.864], [3.847, 6.873, 15.872], [3.877, 12.622, 15.929], [4.463, 4.007, 15.883], [4.495, 9.743, 15.902], [4.497, 15.504, 15.909], [2.842, 5.477, 17.496], [2.861, 11.282, 17.608], [2.823, 16.974, 17.506], [5.456, 2.626, 17.518], [5.498, 8.364, 17.527], [5.51, 14.1, 17.53], [2.152, 3.138, 17.47], [2.194, 8.858, 17.49], [2.232, 14.511, 17.497], [0.562, 0.339, 17.464], [0.578, 5.978, 17.473], [0.579, 11.698, 17.538], [4.352, 4.162, 18.878], [4.376, 9.895, 18.93], [4.412, 15.688, 18.891], [3.89, 1.288, 18.871], [3.961, 7.017, 18.841], [4.064, 12.825, 18.98], [0.02, 17.263, 19.441], [-0.044, 5.738, 19.443], [-0.016, 11.459, 19.542], [2.778, 2.858, 19.426], [2.809, 8.573, 19.453], [2.842, 14.431, 19.487], [0.878, 2.008, 19.807], [0.95, 7.615, 19.765], [1.245, 13.139, 19.885], [1.81, 4.822, 19.766], [1.777, 10.382, 19.812], [1.709, 16.205, 19.519], [4.756, 9.951, 21.998], [7.531, 10.113, 21.868], [7.027, 12.814, 21.946], [5.744, 15.14, 22.174], [9.808, 12.621, 22.094], [8.582, 15.109, 22.186], [7.31, 17.491, 22.167], [5.971, 19.856, 21.836], [10.051, 17.511, 22.102], [8.8, 19.931, 22.123], [7.43, 22.312, 21.85], [6.19, 7.566, 21.847], [10.211, 22.361, 22.042], [8.982, 7.535, 22.026], [5.015, 8.429, 24.264], [7.767, 8.524, 24.24], [6.569, 10.947, 24.228], [5.501, 13.407, 24.345], [9.352, 10.903, 24.286], [8.258, 13.369, 24.32], [7.138, 15.906, 24.401], [5.93, 18.407, 24.343], [9.922, 15.921, 24.4], [8.702, 18.406, 24.386], [7.482, 20.895, 24.298], [6.266, 23.306, 24.202], [10.319, 20.821, 24.283], [9.016, 23.279, 24.329], [4.939, 6.878, 26.545], [7.721, 6.878, 26.545], [6.529, 9.344, 26.545], [5.336, 11.811, 26.545], [9.311, 9.344, 26.545], [8.119, 11.811, 26.545], [6.926, 14.277, 26.545], [5.734, 16.744, 26.545], [9.709, 14.277, 26.545], [8.516, 16.744, 26.545], [7.324, 19.211, 26.545], [6.131, 21.677, 26.545], [10.106, 19.211, 26.545], [8.914, 21.677, 26.545], [5.204, 10.166, 28.811], [7.986, 10.166, 28.811], [6.794, 12.633, 28.811], [5.601, 15.1, 28.811], [9.576, 12.633, 28.811], [8.384, 15.1, 28.811], [7.191, 17.566, 28.811], [5.999, 20.033, 28.811], [9.974, 17.566, 28.811], [8.781, 20.033, 28.811], [7.589, 22.499, 28.811], [6.396, 7.7, 28.811], [10.371, 22.499, 28.811], [9.179, 7.7, 28.811]]}, "structure_relaxed_by_DFT": {"cell_angstrom": [[5.565, 0.0, 0.0], [0.0, 17.266, 0.0], [0.0, 0.0, 34.311]], "elements": ["Ca", "Ca", "Ca", "Ca", "Ca", "Ca", "O", "O", "O", "O", "O", "O", "O", "O", "O", "O", "O", "O", "Zr", "Zr", "Zr", "Zr", "Zr", "Zr", "O", "O", "O", "O", "O", "O", "Ca", "Ca", "Ca", "Ca", "Ca", "Ca", "O", "O", "O", "O", "O", "O", "O", "O", "O", "O", "O", "O", "Zr", "Zr", "Zr", "Zr", "Zr", "Zr", "O", "O", "O", "O", "O", "O", "Ca", "Ca", "Ca", "Ca", "Ca", "Ca", "O", "O", "O", "O", "O", "O", "O", "O", "O", "O", "O", "O", "Zr", "Zr", "Zr", "Zr", "Zr", "Zr", "O", "O", "O", "O", "O", "O", "Ca", "Ca", "Ca", "Ca", "Ca", "Ca", "O", "O", "O", "O", "O", "O", "O", "O", "O", "O", "O", "O", "Zr", "Zr", "Zr", "Zr", "Zr", "Zr", "O", "O", "O", "O", "O", "O", "Pt", "Pt", "Pt", "Pt", "Pt", "Pt", "Pt", "Pt", "Pt", "Pt", "Pt", "Pt", "Pt", "Pt", "Pt", "Pt", "Pt", "Pt", "Pt", "Pt", "Pt", "Pt", "Pt", "Pt", "Pt", "Pt", "Pt", "Pt", "Pt", "Pt", "Pt", "Pt", "Pt", "Pt", "Pt", "Pt", "Pt", "Pt", "Pt", "Pt", "Pt", "Pt", "Pt", "Pt", "Pt", "Pt", "Pt", "Pt", "Pt", "Pt", "Pt", "Pt", "Pt", "Pt", "Pt", "Pt"], "positions_angstrom": [[2.917, 0.357, 5.663], [2.917, 6.112, 5.663], [2.917, 11.867, 5.663], [5.43, 3.235, 5.663], [5.43, 8.99, 5.663], [5.43, 14.745, 5.663], [3.323, 2.582, 5.5], [3.323, 8.337, 5.5], [3.323, 14.093, 5.5], [5.023, 5.46, 5.5], [5.023, 11.215, 5.5], [5.023, 16.97, 5.5], [1.742, 4.65, 7.01], [1.742, 10.406, 7.01], [1.742, 16.161, 7.01], [1.04, 1.773, 7.01], [1.04, 7.528, 7.01], [1.04, 13.284, 7.01], [2.763, 2.894, 7.43], [2.763, 8.65, 7.43], [2.763, 14.405, 7.43], [0.019, 0.017, 7.43], [0.019, 5.772, 7.43], [0.019, 11.528, 7.43], [3.821, 1.076, 7.862], [3.821, 6.832, 7.862], [3.821, 12.587, 7.862], [4.525, 3.954, 7.862], [4.525, 9.709, 7.862], [4.525, 15.465, 7.862], [2.85, 5.451, 9.476], [2.85, 11.206, 9.476], [2.85, 16.962, 9.476], [5.496, 2.574, 9.476], [5.496, 8.329, 9.476], [5.496, 14.084, 9.476], [2.183, 3.121, 9.471], [2.183, 8.876, 9.471], [2.183, 14.632, 9.471], [0.599, 0.243, 9.471], [0.599, 5.999, 9.471], [0.599, 11.754, 9.471], [4.468, 4.028, 11.0], [4.468, 9.783, 11.0], [4.468, 15.539, 11.0], [3.879, 1.15, 11.0], [3.879, 6.906, 11.0], [3.879, 12.661, 11.0], [0.003, 17.264, 11.458], [0.003, 5.753, 11.458], [0.003, 11.509, 11.458], [2.779, 2.876, 11.458], [2.779, 8.631, 11.458], [2.779, 14.386, 11.458], [1.096, 1.729, 11.929], [1.096, 7.484, 11.929], [1.096, 13.24, 11.929], [1.687, 4.607, 11.929], [1.687, 10.362, 11.929], [1.687, 16.117, 11.929], [2.702, 0.299, 13.477], [2.705, 6.068, 13.464], [2.708, 11.805, 13.466], [0.074, 3.186, 13.453], [0.083, 8.94, 13.469], [0.084, 14.684, 13.48], [3.388, 2.638, 13.463], [3.387, 8.409, 13.469], [3.385, 14.143, 13.482], [4.957, 5.524, 13.461], [4.971, 11.284, 13.484], [4.964, 17.017, 13.473], [1.675, 4.61, 14.988], [1.686, 10.365, 15.007], [1.69, 16.119, 15.055], [1.092, 1.733, 14.983], [1.103, 7.494, 15.018], [1.1, 13.244, 15.05], [2.778, 2.89, 15.436], [2.799, 8.656, 15.457], [2.806, 14.389, 15.469], [5.551, 0.022, 15.456], [5.556, 5.772, 15.439], [5.568, 11.51, 15.48], [3.855, 1.151, 15.89], [3.876, 6.91, 15.889], [3.89, 12.657, 15.957], [4.455, 4.04, 15.894], [4.487, 9.779, 15.922], [4.484, 15.539, 15.932], [2.87, 5.483, 17.451], [2.89, 11.277, 17.585], [2.845, 16.989, 17.482], [5.46, 2.627, 17.465], [5.507, 8.361, 17.484], [5.51, 14.099, 17.488], [2.146, 3.154, 17.462], [2.198, 8.866, 17.487], [2.212, 14.568, 17.509], [0.598, 0.344, 17.466], [0.617, 5.983, 17.464], [0.612, 11.708, 17.529], [4.379, 4.16, 18.853], [4.413, 9.887, 18.922], [4.449, 15.687, 18.89], [3.912, 1.296, 18.859], [3.985, 7.011, 18.83], [4.081, 12.831, 18.989], [0.028, 17.293, 19.412], [-0.015, 5.731, 19.396], [0.024, 11.464, 19.497], [2.788, 2.878, 19.382], [2.83, 8.57, 19.412], [2.857, 14.455, 19.452], [0.901, 2.025, 19.813], [0.991, 7.603, 19.763], [1.277, 13.147, 19.868], [1.835, 4.824, 19.781], [1.81, 10.384, 19.817], [1.76, 16.282, 19.612], [4.856, 9.943, 21.979], [7.638, 10.071, 21.877], [7.014, 12.754, 21.924], [5.781, 15.119, 22.11], [9.803, 12.577, 22.051], [8.615, 15.041, 22.159], [7.39, 17.445, 22.044], [6.058, 19.862, 21.841], [10.118, 17.504, 22.069], [8.88, 19.924, 22.096], [7.555, 22.33, 21.857], [6.257, 7.553, 21.838], [10.322, 22.366, 22.038], [9.064, 7.551, 22.016], [5.019, 8.426, 24.237], [7.766, 8.5, 24.19], [6.547, 10.945, 24.173], [5.486, 13.409, 24.28], [9.33, 10.886, 24.226], [8.244, 13.348, 24.274], [7.138, 15.89, 24.317], [5.95, 18.373, 24.261], [9.928, 15.907, 24.326], [8.7, 18.35, 24.302], [7.482, 20.843, 24.229], [6.264, 23.297, 24.182], [10.328, 20.789, 24.24], [8.997, 23.242, 24.251], [4.895, 6.864, 26.454], [7.678, 6.864, 26.454], [6.485, 9.33, 26.454], [5.293, 11.797, 26.454], [9.268, 9.33, 26.454], [8.075, 11.797, 26.454], [6.883, 14.263, 26.454], [5.69, 16.73, 26.454], [9.665, 14.263, 26.454], [8.473, 16.73, 26.454], [7.28, 19.196, 26.454], [6.088, 21.663, 26.454], [10.063, 19.196, 26.454], [8.87, 21.663, 26.454], [5.16, 10.152, 28.72], [7.943, 10.152, 28.72], [6.75, 12.619, 28.72], [5.558, 15.085, 28.72], [9.533, 12.619, 28.72], [8.34, 15.085, 28.72], [7.148, 17.552, 28.72], [5.955, 20.018, 28.72], [9.93, 17.552, 28.72], [8.738, 20.018, 28.72], [7.545, 22.485, 28.72], [6.353, 7.686, 28.72], [10.328, 22.485, 28.72], [9.135, 7.686, 28.72]]}, "run_times": ["search of a film's placings with PET-MAD (176 atoms): 220 s on 16 vCPUs (AMD EPYC).", "r²SCAN+rVV10 relaxation of a slab, 5 runs (56 to 176 atoms): 80 to 1,431 s each on 16 vCPUs (AMD EPYC, Intel Xeon).", "r²SCAN+rVV10 levels of a slab (176 atoms): 422 s on 16 vCPUs (AMD EPYC)."]}